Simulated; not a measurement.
{"formula": "Mn3ZnGa2", "space_group": "P4/mmm", "property": "relaxed structure and formation energy", "method": {"name": "r²SCAN", "program": "dft", "known_error": "On magnetic metals in our tests, it missed measured formation enthalpies by 0.08 eV per atom and volumes by 2% on average. Its competing phases and elements may have used any of our builds. Put on one zero, their energies agreed within 0.13 meV per atom in nine of ten, but about one magnetic run in fifty ended in another state."}, "notes": ["A learned potential took the relaxation's first steps, and DFT finished it. No distortion of lower symmetry was looked for, except any that an order of spins or orbitals brings, so the crystal may be unstable against one.", "In our tests the cohesive energies of 22 transition metals missed by 0.4 eV per atom on average, and a compound carries its elements' errors in proportion.", "The states at the Fermi level are averaged over about 0.1 eV.", "A label such as Mn1 counts that element's sites, in the structure's order.", "The formation energy is relative to antiferromagnetic δ-Mn (lower in r²SCAN than its usual form), hcp Zn and α-Ga.", "Our list of phases has no other structure of this formula, so none was compared.", "r²SCAN can give a metal moments that are too large, or that the real one lacks, and can choose the wrong order.", "r²SCAN's large moments on Mn made several metals' volumes over 5% too large in our tests."], "caution": "Some of these results are doubtful; see the notes after them.", "values": {"formation_energy_eV_per_atom": -0.178, "energy_above_hull_meV_per_atom": 26, "cohesive_energy_eV_per_atom": 2.98, "band_gap_eV": 0.0, "states_at_fermi_level_per_eV_per_atom": 0.47, "unenhanced_sommerfeld_coefficient_mJ_per_K2_per_mol_of_atoms": 1.1, "density_g_per_cm3": 7.26, "volume_Å3_per_atom": 14.08, "magnetic_order": "ferrimagnetic", "kind_of_order_is_decided_in_this_method": true, "net_moment_μB_per_formula_unit": 3.48, "dimensions_of_bonding": 3, "is_polar": false, "nearest_neighbours_Å": {"Mn–Ga": 2.67, "Mn–Zn": 2.68}, "neighbours": {"Mn1": "8 Ga at 2.68 Å and 4 Mn at 2.80 Å [cuboctahedron]", "Mn2": "4 Ga at 2.67 Å, 4 Zn at 2.68 Å and 4 Mn at 2.80 Å [cuboctahedron]", "Zn": "8 Mn at 2.68 Å and 4 Zn at 2.80 Å [cuboctahedron]", "Ga": "8 Mn (4 at 2.67 and 4 at 2.68 Å) and 4 Ga at 2.80 Å [cuboctahedron]"}, "shortest_distances_of_other_pairs_Å": {"Zn–Ga": 3.6}, "lowest_mixture_of_other_formulas": [{"formula": "Mn2ZnGa", "space_group": "P4/mmm", "share_of_atoms": 0.667, "formation_energy_eV_per_atom": -0.187, "structure_is_from": "Alexandria"}, {"formula": "MnGa", "space_group": "P4/mmm", "share_of_atoms": 0.333, "formation_energy_eV_per_atom": -0.236, "structure_is_from": "the Materials Project"}], "energy_above_that_mixture_meV_per_atom": 26}, "structure": {"cell": {"a": 2.796, "c": 10.811}, "sites": [["Mn", "1a", 0, 0, 0], ["Mn", "2g", 0, 0, 0.3331], ["Zn", "1d", 0.5, 0.5, 0.5], ["Ga", "2h", 0.5, 0.5, 0.1674]], "relaxed_in": "r²SCAN", "before_relaxation": {"source": "a calculated one from the Alexandria database", "space_group": "P4/mmm", "cell": {"a": 2.758, "c": 10.681}, "sites": [["Mn", "1a", 0, 0, 0], ["Mn", "2g", 0, 0, 0.3308], ["Zn", "1d", 0.5, 0.5, 0.5], ["Ga", "2h", 0.5, 0.5, 0.167]]}}, "notes_on_the_results": {"notes": ["The hull is built from a list of measured and predicted phases of these elements, in the same method. Most of those were relaxed by a learned potential and then loosely by DFT, which in a few left the potential's cell as it was. Where a further search of such a phase's structure and magnetic order ended lower and lowers the hull, that result counts.", "Against the structure on which the magnetic orders were first compared, the lowest one's relaxation strains the crystal by up to 3.5%."]}, "run_times": {"relaxation_and_ground_state": ["The learned potential PET-OMat, first guess at the structure, which DFT may not use (6 atoms): 11 s on 4 vCPUs (AMD EPYC).", "r²SCAN single point, 13 runs (spin-polarised): from 6 s (6 atoms, 144 k-points) to 24 s (6 atoms, 1,296 k-points) on 4 vCPUs (AMD EPYC), summing to 2.6 min.", "r²SCAN single point, 5 runs (12 atoms, spin-polarised): from 6 s (288 k-points, light settings) to 14 s (648 k-points) on 16 vCPUs (AMD EPYC), summing to 45 s.", "r²SCAN relaxation, 6 runs (spin-polarised): from 10 s (6 atoms, 484 k-points, 7 steps) to 31 s (12 atoms, 256 k-points, 9 steps) on 16 vCPUs, summing to 90 s.", "r²SCAN single point with band energies (6 atoms, 1,296 k-points, bands at 241 k-points, spin-polarised): 15 s on 16 vCPUs (AMD EPYC).", "Together these used 51 vCPU-minutes."]}}